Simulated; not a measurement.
{"series": "Guests put into the same voids of amorphous W₂C, in which only the guest changes", "guest": "Pt", "host": "amorphous W₂C", "what": "One extra Pt atom, put in turn into each cell's roomiest void and the roomiest that lies 4.5 Å or more from that, and the lowest way that was found out of the place in which it comes to rest. That can be the site of a host atom, which it has pushed away. These are single hops, often uphill or with neighbours moving too, and not a path across the film.", "method": "Plane-wave PAW DFT in our DFT code, in neutral cells at the host's own lattice, with a Gaussian smearing of 0.1 eV and no vibrational terms. r²SCAN relaxed the atoms to about 0.025 eV/Å, and ran climbing-image elastic bands to 0.06, at the one k-point (¼, ¼, ¼) and without the program's default test that a top has only one unstable direction. Its energies are single points with a search for lower electronic states, on a shifted 2×2×2 mesh, with a smooth cutoff centred on 570 eV, and are extrapolated to no smearing. PBEsol and RPBE have the same structures, scaled to the host's volume in that functional, with no relaxation or search of their own, so a very low barrier can come out negative. They start from r²SCAN's state, or for a foreign guest from V to Ni afresh, with a moment on it.", "search": "The learned potential PET-MAD-S 1.6 let the guest fall, up to six times, to any lower state that it found within 2 Å or behind a barrier under 0.3 eV. It then pulled it in up to 16 directions until it rested in a well 2 Å or more away, and relaxed up to six of those paths. r²SCAN ran up to four of the lowest. From r²SCAN's start, another learned potential then made bands to up to 32 points around the guest, and r²SCAN ran up to three of the lowest. Where r²SCAN met a lower start, both searches proposed again from there, for up to six rounds in all. r²SCAN's lowest band from the last start that moves the guest 1.8 Å or more is given, with any that ends in a well preferred. In 2 of the voids a like guest's result pointed to a much lower path or site, so its path, or its whole structure with this guest in its place, was tried too, with more rounds from any lower start. ", "definitions": "The solution energy is the cell's with the guest, less the host's and that of an atom of the guest's element. Where the host relaxed to a lower state once the guest was taken out, that state is the reference (host_settled_by_eV). The barrier is the path's top over its start, and the top over the element is the sum of those two. Any settling of the glass along the path counts in its top and end. Where the guest's resting place includes the chief moves of a still lower state, which the same cell reached once a guest was taken out in another run, that one is the reference (host_settled_in_another_run_by_eV). An element's reference is its crystal, relaxed in each functional: face-centred cubic Pt. A rate is (kT/h) exp(−barrier/kT), with that prefactor assumed, for a guest that is already at the start. It ignores the hop back, and so is no rate of diffusion. Neighbours lie within 0.45 Å of the sum of the two covalent radii. Charges and volumes are Bader's, and are null where the program warned of unstable basins at or beside the guest, and for Be, whose charges proved erratic. Moments are Hirshfeld's, and in a host that is otherwise no magnet a small one on the cell alone may be an artefact. atoms_near lists those within 3.6 Å of the guest, by their x, y and z from it in Å. band is at the one k-point, and gives each image's distance of the guest from its start in Å, and its energy in eV. Of the other bands, an unfinished one was usually stopped as too high, so its top is no saddle, and one to no well ends under 0.05 eV below its top. band's_warnings are the program's own codes. estimated_change_at_a_relaxed_volume_eV comes from the pressures and the bulk modulus, and isn't included in any value.", "lab_check": "This missed its check. It rests on three loose measurements of Cu's activation energy, with a mark of 25% on average. The last probably includes the energy of solution, and our mean top over the element is 58% under it. We found no value that we could use for amorphous Ta–N, Ta–Si–N, Ti–Si–N, W–N or a carbide. In 32 scored cases in metallic glasses the same barrier was on average 53% off, and too low in all. So these single hops' barriers and rates shouldn't be taken for those of long-range diffusion. No solution energy was checked.", "known_errors": "Sites differ, so in nitrides and carbides a case's mean solution energy has a standard error of about 0.24 eV (34% of its typical size), and its mean barrier one of 0.23 eV (18%). In other hosts those are 0.16 eV (26%) and 0.18 eV (16%). A missed path leaves a barrier too high, and a missed site leaves a solution energy too high and usually its barrier too low. A settling of the glass that no run exposed counts as binding, and leaves a solution energy too low. The later rounds of the search lowered the first round's top by over 0.1 eV in 161 of 791 voids. In 5% of hops the motion across the top is chiefly the host's, so the barrier of the guest's own step may differ. In 15 cases, a search twice as hard from another seed moved 90 solution energies by a mean of 0.24 eV (31% of their mean size): 22 down and 14 up by over 0.1 eV, and at worst by 2.0. It moved 88 barriers by a mean of 0.29 eV (22% of their mean size): 22 down and 24 up by over 0.1 eV, and at worst by 2.5. It moved those 15 cases' mean barriers by a mean of 0.16 eV (12% of their mean size). Going from the one k-point to the mesh moved 1309 barriers of voids and vacancies by a mean of 0.05 eV (5% of their mean size), and a 3×3×3 mesh then moved 16 voids' barriers by a mean of 0.02 eV (1% of their mean size). VASP's r²SCAN, on the same structures, differed from 23 barriers by a mean of 0.005 eV (0.5% of their mean size). The test of a top's order left 13 voids' barriers unchanged, 12 of them in metallic glasses. Three more, in trial cells of nitrides, gave no comparison, as the repeat found a lower start. No larger cell was tried.", "the_host": {"cells": "3 periodic cells with no surface, chosen from four or five for a low energy and no strong Bragg peak, though so small a cell can be partly ordered or demixed. Learned potentials quenched them from the melt (NEP89, under 1 GPa, at about 200 and 800 K/ps). The learned PET-MAD-S 1.6 annealed each briefly and kept whichever of 510 or more local disturbances, swaps of unlike atoms among them, lowered it, and r²SCAN relaxed it to about zero stress. Such a glass can still settle further, and a deposited film can be more porous, less pure or crystalline.", "atoms_in_a_cell": {"C": 36, "W": 72}, "in_r²SCAN_without_spin": {"density_g_cm3": 16.52, "one_cell's_rough_bulk_modulus_GPa": 310, "states_at_the_Fermi_level_per_eV_and_atom": 0.44, "mean_Bader_charges_e": {"C": -1.6, "W": 0.8}}}, "over_the_voids": {"solution_energy_eV": {"count": 6, "mean": {"r²SCAN": 0.47, "PBEsol": 0.36, "RPBE": 0.51}, "r²SCAN's_range": [-0.47], "r²SCAN's_standard_error": 0.3, "methods'_agreement_beyond_0.05_eV": {"on_each_member's_sign": {"agree": 5, "disagree": 0, "too_close_to_tell": 1}, "on_each_pair's_order": {"agree": 15, "disagree": 0}}}, "barrier_eV": {"count": 6, "mean": {"r²SCAN": 2.24, "PBEsol": 2.23, "RPBE": 2.12}, "r²SCAN's_range": [1.08, 3.74], "r²SCAN's_standard_error": 0.43, "methods'_agreement_beyond_0.05_eV": {"on_each_member's_sign": {"agree": 6, "disagree": 0}, "on_each_pair's_order": {"agree": 15, "disagree": 0}}}, "top_over_the_element_eV": {"count": 6, "mean": {"r²SCAN": 2.71, "PBEsol": 2.59, "RPBE": 2.63}, "r²SCAN's_range": [3.66], "r²SCAN's_standard_error": 0.31, "methods'_agreement_beyond_0.05_eV": {"on_each_member's_sign": {"agree": 6, "disagree": 0}, "on_each_pair's_order": {"agree": 15, "disagree": 0}}}}, "voids": [{"cell": 1, "barrier_eV": {"PBEsol": 1.27, "RPBE": 1.12}, "end_over_start_eV": {"PBEsol": 0.29, "RPBE": 0.29}, "log10_of_the_hop's_rate_per_s": {"100 °C": {"r²SCAN": -4.4, "PBEsol": -4.2, "RPBE": -2.2, "spread": 2.2}, "400 °C": {"r²SCAN": 3.6, "PBEsol": 3.7, "RPBE": 4.8, "spread": 1.2}}, "host_settled_in_another_run_by_eV": {"r²SCAN": 0.73}, "in_r²SCAN": {"start's_distance_from_the_void_Å": 0.7, "at_the_start": {"neighbours": {"W": {"count": 10, "shortest_Å": 2.45, "mean_Å": 2.76}}, "charge_e": -1.19, "volume_Å³": 17.4, "moment_μB": 0.0, "atoms_near": "W -0.97 0.20 -2.24; W 2.06 0.82 1.20; W 0.68 -1.86 1.66; C 0.90 2.46 0.44; W -1.89 1.92 0.25; C -2.62 0.28 -0.86; W -1.34 -0.16 2.42; W -2.37 -1.43 0.25; W 2.17 -0.49 -1.70; W 0.41 -2.56 -1.17; W 0.85 2.20 -1.62; C 0.82 0.19 2.76; C 2.05 -2.21 -0.08; W 0.08 2.30 2.35; C -1.34 -2.37 2.16"}, "host_atoms_displaced_over_1_Å_at_the_start": {"C": 1}, "rise_in_the_cell's_pressure_on_insertion_GPa": 2.71, "estimated_change_at_a_relaxed_volume_eV": {"solution_energy": -0.11, "barrier": -0.06}, "at_the_top": {"neighbours": {"C": {"count": 1, "shortest_Å": 2.5, "mean_Å": 2.5}, "W": {"count": 9, "shortest_Å": 2.47, "mean_Å": 2.82}}, "charge_e": -1.15, "volume_Å³": 18.4, "moment_μB": 0.0}, "moving_most_across_the_top": "the guest", "at_the_end": {"neighbours": {"C": {"count": 2, "shortest_Å": 2.11, "mean_Å": 2.18}, "W": {"count": 9, "shortest_Å": 2.65, "mean_Å": 2.85}}, "charge_e": -0.84, "volume_Å³": 18.4, "moment_μB": 0.0}, "jump_Å": 2.55, "neighbours_left_behind": 5, "other_atoms_that_moved_over_1_Å": ["W 2.4", "W 1.3"], "band": [[0.0, 0.0], [0.1, 0.21], [0.4, 0.66], [0.9, 1.28], [1.5, 0.98], [1.8, 0.47], [1.8, 0.56], [1.9, 0.54], [2.0, 0.67], [2.2, 0.71], [2.5, 0.43]], "other_bands'_tops_eV": ["2.18 (unfinished)", "2.31 (unfinished)", "2.99 (unfinished)", "3.25 (unfinished)"], "moved_with_spin": false, "rise_in_the_cell's_pressure_from_start_to_top_GPa": 0.73}}, {"cell": 1, "solution_energy_eV": {"r²SCAN": 0.47, "PBEsol": 0.34, "RPBE": 0.51}, "barrier_eV": {"r²SCAN": 3.19, "PBEsol": 3.18, "RPBE": 3.11}, "top_over_the_element_eV": {"r²SCAN": 3.66, "PBEsol": 3.52, "RPBE": 3.62}, "end_over_start_eV": {"r²SCAN": 2.72, "PBEsol": 2.75, "RPBE": 2.7}, "log10_of_the_hop's_rate_per_s": {"100 °C": {"r²SCAN": -30.2, "PBEsol": -30.0, "RPBE": -29.0, "spread": 1.2}, "400 °C": {"r²SCAN": -10.7, "PBEsol": -10.6, "RPBE": -10.1, "spread": 0.6}}, "host_settled_in_another_run_by_eV": {"r²SCAN": 0.63}, "in_r²SCAN": {"start's_distance_from_the_void_Å": 2.5, "at_the_start": {"neighbours": {"C": {"count": 1, "shortest_Å": 2.19, "mean_Å": 2.19}, "W": {"count": 11, "shortest_Å": 2.63, "mean_Å": 2.85}}, "charge_e": -1.11, "volume_Å³": 17.9, "moment_μB": 0.0}, "host_atoms_displaced_over_1_Å_at_the_start": {"C": 2, "W": 6}, "rise_in_the_cell's_pressure_on_insertion_GPa": 2.92, "estimated_change_at_a_relaxed_volume_eV": {"solution_energy": -0.1, "barrier": -0.03}, "at_the_top": {"neighbours": {"C": {"count": 1, "shortest_Å": 2.16, "mean_Å": 2.16}, "W": {"count": 9, "shortest_Å": 2.48, "mean_Å": 2.78}}, "charge_e": -0.9, "volume_Å³": 17.7, "moment_μB": 0.0}, "moving_most_across_the_top": "the guest", "at_the_end": {"neighbours": {"C": {"count": 1, "shortest_Å": 2.07, "mean_Å": 2.07}, "W": {"count": 11, "shortest_Å": 2.45, "mean_Å": 2.9}}, "charge_e": -0.9, "volume_Å³": 17.6, "moment_μB": 0.0}, "jump_Å": 2.54, "neighbours_left_behind": 5, "other_atoms_that_moved_over_1_Å": ["W 1.7", "W 1.3", "W 1.1", "C 1.0"], "band": [[0.0, 0.0], [0.5, 1.46], [0.5, 1.1], [0.9, 1.63], [1.2, 2.39], [2.1, 3.24], [2.5, 2.89]], "other_bands'_tops_eV": ["3.52", "5.78 (unfinished)"], "moved_with_spin": false, "rise_in_the_cell's_pressure_from_start_to_top_GPa": 0.41}}, {"cell": 2, "solution_energy_eV": {"r²SCAN": 0.25, "PBEsol": 0.11, "RPBE": 0.35}, "barrier_eV": {"r²SCAN": 2.32, "PBEsol": 2.25, "RPBE": 2.21}, "top_over_the_element_eV": {"r²SCAN": 2.56, "PBEsol": 2.36, "RPBE": 2.55}, "end_over_start_eV": {"r²SCAN": 1.72, "PBEsol": 1.62, "RPBE": 1.61}, "log10_of_the_hop's_rate_per_s": {"100 °C": {"r²SCAN": -18.4, "PBEsol": -17.5, "RPBE": -16.9, "spread": 1.5}, "400 °C": {"r²SCAN": -4.2, "PBEsol": -3.7, "RPBE": -3.4, "spread": 0.8}}, "in_r²SCAN": {"start's_distance_from_the_void_Å": 1.2, "at_the_start": {"neighbours": {"C": {"count": 2, "shortest_Å": 2.05, "mean_Å": 2.12}, "W": {"count": 8, "shortest_Å": 2.58, "mean_Å": 2.8}}, "charge_e": -0.63, "volume_Å³": 16.8, "moment_μB": 0.0, "atoms_near": "C -0.12 0.26 -2.03; C -0.70 -1.34 1.59; W -0.57 0.69 2.42; W -1.15 -1.87 -1.50; W 1.95 1.17 -1.39; W 1.96 -1.84 -0.38; W -0.21 2.75 0.18; W -2.59 -0.68 0.83; W 1.88 1.93 1.37; C -2.14 2.14 -0.49; C 2.44 -1.10 1.53; W -2.43 0.80 -1.99; W 1.04 -2.39 2.24; W 0.98 -1.20 -3.10; C 0.69 -2.92 -1.74; C -3.18 -1.14 -1.12; C 0.62 3.05 -1.79"}, "host_atoms_displaced_over_1_Å_at_the_start": {"C": 1, "W": 1}, "rise_in_the_cell's_pressure_on_insertion_GPa": 2.51, "estimated_change_at_a_relaxed_volume_eV": {"solution_energy": -0.08, "barrier": -0.01}, "at_the_top": {"neighbours": {"C": {"count": 1, "shortest_Å": 2.04, "mean_Å": 2.04}, "W": {"count": 8, "shortest_Å": 2.59, "mean_Å": 2.77}}, "charge_e": -0.77, "volume_Å³": 17.3, "moment_μB": 0.0}, "moving_most_across_the_top": "C, 4.4 Å from the guest", "at_the_end": {"neighbours": {"C": {"count": 2, "shortest_Å": 2.03, "mean_Å": 2.27}, "W": {"count": 9, "shortest_Å": 2.58, "mean_Å": 2.82}}, "charge_e": -0.79, "volume_Å³": 16.8, "moment_μB": 0.0}, "jump_Å": 2.86, "neighbours_left_behind": 5, "other_atoms_that_moved_over_1_Å": ["W 2.1", "W 1.8", "W 1.6"], "band": [[0.0, 0.0], [0.3, 0.63], [0.6, 1.1], [1.1, 0.95], [1.0, 1.7], [1.3, 2.08], [1.6, 1.85], [1.8, 2.22], [2.2, 1.94], [2.6, 1.66], [2.9, 1.53]], "other_bands'_tops_eV": ["2.16 (to no well)", "2.48 (unfinished)", "4.64 (unfinished)"], "proposed_paths_that_gave_no_band": 1, "moved_with_spin": false, "rise_in_the_cell's_pressure_from_start_to_top_GPa": 0.16}}, {"cell": 2, "solution_energy_eV": {"r²SCAN": -0.47, "PBEsol": -0.63, "RPBE": -0.38}, "barrier_eV": {"r²SCAN": 3.74, "PBEsol": 3.81, "RPBE": 3.68}, "top_over_the_element_eV": {"r²SCAN": 3.27, "PBEsol": 3.18, "RPBE": 3.3}, "end_over_start_eV": {"r²SCAN": 3.4, "PBEsol": 3.44, "RPBE": 3.27}, "log10_of_the_hop's_rate_per_s": {"100 °C": {"r²SCAN": -37.6, "PBEsol": -38.6, "RPBE": -36.8, "spread": 1.8}, "400 °C": {"r²SCAN": -14.8, "PBEsol": -15.4, "RPBE": -14.4, "spread": 1.0}}, "in_r²SCAN": {"start's_distance_from_the_void_Å": 1.0, "at_the_start": {"neighbours": {"C": {"count": 1, "shortest_Å": 2.27, "mean_Å": 2.27}, "W": {"count": 10, "shortest_Å": 2.6, "mean_Å": 2.8}}, "charge_e": -1.03, "volume_Å³": 17.8, "moment_μB": 0.0}, "host_atoms_displaced_over_1_Å_at_the_start": {"C": 4, "W": 1}, "rise_in_the_cell's_pressure_on_insertion_GPa": 2.53, "estimated_change_at_a_relaxed_volume_eV": {"solution_energy": -0.08, "barrier": -0.07}, "at_the_top": {"neighbours": {"C": {"count": 2, "shortest_Å": 2.18, "mean_Å": 2.21}, "W": {"count": 7, "shortest_Å": 2.46, "mean_Å": 2.68}}, "charge_e": -0.82, "volume_Å³": 17.1, "moment_μB": 0.0}, "moving_most_across_the_top": "the guest", "at_the_end": {"neighbours": {"C": {"count": 2, "shortest_Å": 2.19, "mean_Å": 2.24}, "W": {"count": 8, "shortest_Å": 2.53, "mean_Å": 2.8}}, "charge_e": -0.85, "volume_Å³": 17.6, "moment_μB": 0.0}, "jump_Å": 3.77, "neighbours_left_behind": 8, "other_atoms_that_moved_over_1_Å": ["W 1.5"], "band": [[0.0, 0.0], [1.1, 1.8], [1.5, 0.77], [1.6, 1.44], [2.5, 3.37], [3.2, 3.69], [3.8, 3.26]], "other_bands'_tops_eV": ["3.85", "3.93 (unfinished)", "4.11 (unfinished)", "4.29 (unfinished)", "5.07 (unfinished)"], "moved_with_spin": false, "rise_in_the_cell's_pressure_from_start_to_top_GPa": 0.84}}, {"cell": 3, "solution_energy_eV": {"r²SCAN": 0.14, "PBEsol": -0.02, "RPBE": 0.13}, "barrier_eV": {"r²SCAN": 1.82, "PBEsol": 1.88, "RPBE": 1.68}, "top_over_the_element_eV": {"r²SCAN": 1.96, "PBEsol": 1.86, "RPBE": 1.8}, "end_over_start_eV": {"r²SCAN": 1.26, "PBEsol": 1.48, "RPBE": 1.22}, "log10_of_the_hop's_rate_per_s": {"100 °C": {"r²SCAN": -11.7, "PBEsol": -12.5, "RPBE": -9.8, "spread": 2.7}, "400 °C": {"r²SCAN": -0.5, "PBEsol": -0.9, "RPBE": 0.6, "spread": 1.5}}, "in_r²SCAN": {"start's_distance_from_the_void_Å": 0.1, "at_the_start": {"neighbours": {"C": {"count": 2, "shortest_Å": 2.1, "mean_Å": 2.11}, "W": {"count": 9, "shortest_Å": 2.59, "mean_Å": 2.84}}, "charge_e": -0.73, "volume_Å³": 16.9, "moment_μB": 0.0, "atoms_near": "C 1.24 0.85 1.47; C 0.85 0.47 -1.89; W -2.10 0.52 1.42; W 0.42 -1.65 -1.97; W 0.11 -1.07 2.39; W -1.36 0.90 -2.08; W 2.48 -0.83 0.78; W -1.53 -2.30 0.43; C -1.74 2.29 0.37; W 0.04 2.58 1.39; C -1.62 -2.19 -1.56; W 1.07 2.54 -1.73; W 2.93 0.09 -1.72; W 2.81 2.09 0.74"}, "host_atoms_displaced_over_1_Å_at_the_start": {}, "rise_in_the_cell's_pressure_on_insertion_GPa": 3.3, "estimated_change_at_a_relaxed_volume_eV": {"solution_energy": -0.15, "barrier": -0.11}, "at_the_top": {"neighbours": {"C": {"count": 1, "shortest_Å": 2.21, "mean_Å": 2.21}, "W": {"count": 9, "shortest_Å": 2.5, "mean_Å": 2.9}}, "charge_e": -0.74, "volume_Å³": 18.3, "moment_μB": 0.0, "atoms_near": "C 0.34 1.74 -1.33; W -0.87 0.14 -2.34; W 2.05 0.58 1.37; W -2.16 -1.07 1.11; W 0.51 -2.34 1.33; C -2.41 -0.91 -1.00; W -0.35 0.23 2.79; C 0.53 2.08 1.92; C 2.38 -1.63 0.80; W 2.44 1.30 -1.23; W -1.62 2.59 -1.09; W 1.77 -2.46 -1.23; W -1.48 -2.80 -0.89; W -2.36 1.87 1.75"}, "moving_most_across_the_top": "the guest", "at_the_end": {"neighbours": {"C": {"count": 1, "shortest_Å": 2.56, "mean_Å": 2.56}, "W": {"count": 9, "shortest_Å": 2.46, "mean_Å": 2.82}}, "charge_e": -0.94, "volume_Å³": 18.6, "moment_μB": 0.0}, "jump_Å": 2.69, "neighbours_left_behind": 7, "other_atoms_that_moved_over_1_Å": ["W 1.3", "C 1.2", "W 1.1"], "band": [[0.0, 0.0], [0.1, 1.0], [0.1, 0.49], [0.0, 0.48], [0.2, 1.04], [0.2, 1.15], [0.5, 1.11], [1.4, 1.87], [2.1, 1.75], [2.5, 1.58], [2.7, 1.33]], "other_bands'_tops_eV": ["2.49", "2.50", "2.75", "2.66 (unfinished)", "3.49 (unfinished)"], "moved_with_spin": false, "rise_in_the_cell's_pressure_from_start_to_top_GPa": 1.04}}, {"cell": 3, "solution_energy_eV": {"r²SCAN": 0.69, "PBEsol": 0.78, "RPBE": 0.75}, "barrier_eV": {"r²SCAN": 1.08, "PBEsol": 1.0, "RPBE": 0.94}, "top_over_the_element_eV": {"PBEsol": 1.78, "RPBE": 1.69}, "end_over_start_eV": {"r²SCAN": 0.75, "PBEsol": 0.6, "RPBE": 0.73}, "log10_of_the_hop's_rate_per_s": {"100 °C": {"r²SCAN": -1.7, "PBEsol": -0.6, "RPBE": 0.2, "spread": 1.9}, "400 °C": {"r²SCAN": 5.1, "PBEsol": 5.7, "RPBE": 6.1, "spread": 1.0}}, "in_r²SCAN": {"start's_distance_from_the_void_Å": 1.4, "at_the_start": {"neighbours": {"W": {"count": 11, "shortest_Å": 2.53, "mean_Å": 2.86}}, "charge_e": -1.17, "volume_Å³": 18.3, "moment_μB": 0.0}, "host_atoms_displaced_over_1_Å_at_the_start": {"C": 1, "W": 3}, "rise_in_the_cell's_pressure_on_insertion_GPa": 3.61, "estimated_change_at_a_relaxed_volume_eV": {"solution_energy": -0.18, "barrier": -0.07}, "at_the_top": {"neighbours": {"C": {"count": 2, "shortest_Å": 2.07, "mean_Å": 2.22}, "W": {"count": 10, "shortest_Å": 2.68, "mean_Å": 2.89}}, "charge_e": -0.78, "volume_Å³": 17.7, "moment_μB": 0.0}, "moving_most_across_the_top": "W, 2.8 Å from the guest", "at_the_end": {"neighbours": {"C": {"count": 2, "shortest_Å": 2.03, "mean_Å": 2.14}, "W": {"count": 11, "shortest_Å": 2.67, "mean_Å": 2.93}}, "charge_e": -0.7, "volume_Å³": 17.5, "moment_μB": 0.0}, "jump_Å": 2.59, "neighbours_left_behind": 5, "other_atoms_that_moved_over_1_Å": ["W 3.0", "W 2.7", "W 2.1", "C 1.4", "W 1.1"], "band": [[0.0, 0.0], [0.2, 0.41], [0.3, 1.03], [0.4, 0.52], [1.3, 0.44], [1.6, 0.03], [1.7, 0.37], [1.6, 0.87], [2.2, 1.15], [2.4, 0.99], [2.6, 0.89]], "band's_warnings": ["neb_end_point"], "other_bands'_tops_eV": ["1.70", "2.07 (unfinished)", "4.35 (unfinished)", "4.40 (unfinished)", "5.06 (unfinished)"], "moved_with_spin": false, "rise_in_the_cell's_pressure_from_start_to_top_GPa": 0.61}}], "run_times": ["a search for paths on the learned potential PET-MAD-S 1.6 (109 atoms): 6,215 s on 16 vCPUs (Intel Xeon).", "r²SCAN relaxations and elastic bands in our DFT code, for a guest in a void, 18 runs (109 atoms): 26 to 152 s each on one H100.", "searches for saddles and their ends with a learned potential, and not DFT, 7 runs (109 atoms): 80 to 175 s each on one shared H100.", "searches for lower electronic states, and single points in r²SCAN, PBEsol and RPBE, in our DFT code, 6 runs (109 atoms): 87 to 95 s each on one H100.", "a search for paths on the learned potential PET-MAD-S 1.6, 2 runs (109 atoms): 2,401 to 2,444 s each on 4 vCPUs (AMD EPYC).", "r²SCAN relaxation of an element's crystal in our DFT code (1 atoms): 10 s on 8 vCPUs (AMD EPYC).", "PBEsol relaxation of an element's crystal in our DFT code (1 atoms): 7 s on 8 vCPUs (AMD EPYC).", "RPBE relaxation of an element's crystal in our DFT code (1 atoms): 7 s on 8 vCPUs (AMD EPYC).", "searches for lower electronic states, and single points in r²SCAN, PBEsol and RPBE, in our DFT code, 3 runs (108 atoms): 739 to 1,475 s each on 16 vCPUs (AMD EPYC, Intel Xeon)."]}